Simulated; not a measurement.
{"material": "amorphous Nb₄₇Ti₄₇Si₆ oxide", "nominal_atomic_percent": {"Nb": 14.53, "O": 69.09, "Si": 1.85, "Ti": 14.53}, "how_its_cells_were_made": "The learned potential PET-MAD-S 1.6 cooled 6 melts of about 97 atoms (starting temperature 3100 to 4000 K) at 69 to 87 K/ps, with its pressure corrected to DFT's, to 45% of their starting temperature, and then to 300 K in a few ps. VASP, in r²SCAN+rVV10 without spin, then relaxed each glass's atoms and volume at 0 K. Springs kept the hot anions from pairing. So fast a quench leaves more disorder than a real glass has, and the composition may really crystallise or unmix.", "cell": "Number 6 of 6. One cell's values scatter about the glass's.", "atoms_in_the_cell": {"Nb": 14, "O": 67, "Si": 2, "Ti": 14}, "structure": {"method": "A learned potential's quench, last relaxed in r²SCAN+rVV10 by our DFT code.", "cubic_cell_side_angstrom": 10.776, "positions_angstrom": {"Nb": [[5.13, 5.69, 2.62], [1.45, 3.16, 0.48], [2.38, 5.16, 5.43], [3.89, 6.54, 7.82], [0.39, 0.97, 4.63], [3.3, 2.5, 3.08], [3.98, 0.3, 0.54], [3.43, 2.97, 8.43], [6.73, 2.24, 9.37], [1.42, 8.16, 10.1], [7.96, 4.51, 4.64], [6.88, 5.83, 10.01], [6.61, 9.6, 10.04], [8.6, 10.19, 2.34]], "O": [[8.37, 5.81, 8.89], [3.52, 8.75, 4.5], [3.94, 1.27, 4.45], [2.14, 9.91, 10.19], [0.88, 9.0, 8.14], [3.19, 9.87, 1.89], [10.04, 5.9, 6.84], [9.01, 4.05, 3.14], [8.65, 5.02, 0.39], [2.88, 3.73, 10.07], [4.83, 1.25, 2.04], [1.64, 10.46, 4.98], [1.81, 7.47, 1.01], [10.46, 8.01, 5.52], [7.85, 10.74, 6.13], [7.36, 5.56, 6.29], [5.94, 0.88, 10.39], [6.39, 3.88, 10.09], [0.97, 1.73, 10.1], [0.68, 4.97, 0.28], [7.01, 7.78, 10.0], [5.41, 5.91, 8.83], [0.34, 6.66, 9.07], [8.48, 2.34, 10.37], [8.4, 10.53, 9.58], [5.32, 9.98, 5.64], [9.81, 0.09, 1.03], [7.35, 9.72, 1.04], [10.63, 0.32, 8.72], [5.19, 2.4, 8.15], [4.66, 8.04, 7.18], [6.37, 9.84, 8.12], [5.66, 7.26, 3.63], [2.07, 2.01, 7.69], [3.36, 6.48, 2.54], [3.29, 3.86, 4.57], [6.35, 4.8, 3.84], [9.71, 0.54, 3.59], [10.34, 8.65, 10.38], [6.02, 5.97, 1.06], [9.13, 8.19, 7.66], [10.39, 2.67, 1.13], [3.38, 4.58, 7.4], [7.39, 2.34, 1.98], [4.57, 3.79, 2.43], [2.53, 1.73, 1.4], [2.92, 7.21, 9.26], [1.03, 8.52, 3.21], [4.13, 6.23, 5.61], [1.99, 6.72, 6.8], [2.02, 4.04, 2.16], [8.86, 6.3, 4.49], [1.34, 5.96, 4.11], [4.8, 9.48, 10.65], [1.43, 2.22, 3.82], [10.49, 6.27, 2.28], [9.07, 8.57, 3.01], [7.07, 0.06, 3.39], [1.0, 4.07, 6.21], [9.18, 3.63, 6.04], [10.37, 3.95, 8.53], [10.25, 1.38, 6.2], [6.98, 8.22, 5.97], [3.42, 1.13, 9.67], [7.28, 2.48, 4.8], [7.82, 2.11, 7.82], [3.0, 10.5, 7.23]], "Si": [[6.66, 9.74, 6.54], [10.36, 4.31, 6.93]], "Ti": [[9.9, 1.16, 10.36], [9.73, 9.43, 8.86], [1.85, 0.31, 8.64], [10.03, 5.34, 9.69], [8.4, 1.7, 6.18], [5.02, 7.86, 5.23], [0.38, 7.5, 7.13], [2.72, 8.4, 2.76], [10.36, 7.44, 3.72], [8.44, 6.96, 6.24], [1.39, 5.81, 2.0], [8.78, 3.48, 1.4], [3.46, 10.5, 5.49], [6.36, 1.65, 3.22]]}}, "density": {"method": "The volume that VASP's r²SCAN+rVV10 gave after the learned potential's quench.", "known_error": "It was 4% from the measured density (root mean square) in 45 oxide glasses and dense films.", "g_per_cm3": 4.11}, "thermal_conductivity": {"method": "Calculated by the harmonic theory of Allen and Feldman, in r²SCAN+rVV10 without spin, by our plane-wave PAW DFT code. That relaxed the cell's atoms again at its volume, to 0.003 eV/Å, and found its force constants by perturbation theory, at 500 eV and Γ. They were interpolated to 4×4×4 wavevectors, with the long-ranged forces of the Born charges. A mode's diffusivity sums its couplings to the others by the heat flux, and we gave that sum's delta function a Gaussian's standard deviation of 1.2 meV, which is four spacings of the lower half of the modes. The modes have Bose–Einstein statistics, and the structure is frozen at every temperature. Anharmonicity, the long free paths of sound waves, any electrons' heat and a film's interfaces are left out.", "known_error": "It usually reads low, and it failed its check on films. For about 55 bulk oxide glasses at room temperature, it gave a median 0.8 of the measured value, and 0.65 to 1.1 for eight in ten. About a quarter of those were measured as diffusivities, which we multiplied by our own heat capacities. For 19 oxide and nitride films the median was 0.8 too, but that range was 0.5 to 1.6, and it predicted the changes between one laboratory's films no better than assuming none. In–Zn and In–Ga–Zn oxides read 0.45 to 0.75, and no oxide of Hf or Zr could be checked. Other temperatures are nearly unchecked, and the cold values can be much lower still, as Si₃N₄'s was at 100 K.", "at_300_k_w_per_m_k": 0.947, "along_x_y_and_z_at_300_k_w_per_m_k": [0.958, 0.925, 0.958], "by_temperature_w_per_m_k": {"100 K": 0.454, "150 K": 0.645, "200 K": 0.781, "250 K": 0.877, "300 K": 0.947, "400 K": 1.04, "500 K": 1.09, "600 K": 1.12}}, "dielectric_response": {"method": "Perturbation theory in r²SCAN+rVV10 by our DFT code, on a shifted 2×2×2 mesh, with the ions' part from the harmonic modes at Γ. One soft mode can dominate that part in a cell.", "known_error": "These weren't themselves checked against measurements. In 356 oxide cells both constants were a median 2% above those of a method in VASP, whose static constant erred by about 25% against measured oxides. That one was 1.6 to 1.8 times too high for five of nine films with much La or Zr, and only 0.4 to 0.6 of the four highest measured constants, those of Nb₂O₅, SrTa₂O₆, LaLuO₃ and a bismuth borate.", "electronic_dielectric_constant": 4.94, "static_dielectric_constant": 24.4, "mean_born_charges_e": {"Nb": 6.65, "O": -2.59, "Si": 4.23, "Ti": 5.15}}, "run_times": ["r²SCAN+rVV10 relaxation, perturbation theory with a field and Allen–Feldman sums in our DFT code (97 atoms): 566 s on 16 vCPUs (AMD EPYC)."]}